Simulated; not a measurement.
{"formula": "ScPd2Ga2Sn", "space_group": "P-3m1", "property": "Mössbauer parameters", "of": {"nucleus": "119Sn"}, "method": {"name": "r²SCAN", "program": "dft", "known_error": "In our tests its isomer shifts missed 27 measured ones by 0.12 mm/s on average, and its splittings were typically a quarter off, and too large for tin(II)."}, "notes": ["The parameters are for atoms at rest. Velocities are for the γ ray of 23.87 keV. The splitting has the sign of eQVzz, for the excited level's tabulated quadrupole moment Q of −132 mb (Stone, IAEA, INDC(NDS)-0833, 2021).", "The isomer shift is against CaSnO₃ or SnO₂, from the density at the nucleus by a straight line that is fitted to the measured shifts of 27 sites. How well it ranks similar crystals hasn't been tested.", "Spin–orbit coupling is left out, which can move the gradients at and beside Sn. In our tests it moved some heavy elements' by next to nothing, and Bi's in Bi₂Se₃ by over half.", "The remaining notes are on the crystal's structure and ground state.", "r²SCAN puts grey tin, the reference for Sn, about 0.1 eV per atom too far below white tin, the metal (against the real difference in Mehl et al., arXiv:2010.07168). So a metal's formation energy can be about 0.1 eV too high for each Sn atom, as our fit to measured intermetallics also finds, with a wide scatter. That changes its energy above the hull only where elemental Sn is a competing phase."], "values": {"sites": {"Sn": {"isomer_shift_mm_per_s": 1.97, "quadrupole_splitting_mm_per_s": 0.93, "Vzz_1e21_V_per_m2": -11.2, "asymmetry": 0, "Vzz_axis": "along c (towards a neighbouring Sc)"}}}, "structure": {"cell": {"a": 4.452, "c": 6.113}, "sites": [["Sc", "1a", 0, 0, 0], ["Pd", "2d", "1/3", "2/3", 0.2494], ["Ga", "2d", "1/3", "2/3", 0.7986], ["Sn", "1b", 0, 0, 0.5]], "relaxed_in": "r²SCAN", "starting_structure": "a calculated one from the Alexandria database"}, "ground_state": {"method": "r²SCAN", "program": "dft", "energy_above_hull_meV_per_atom": 117, "magnetic_order": "none"}, "notes_on_the_results": {"notes": ["By Löwdin's projections, Sn's valence shell holds 1.35 s and 2.58 p electrons, of which the p orbital along the axis of Vzz holds 0.94 electrons, and the two across it 0.82 each on average. These counts move charge from anions to cations, so they compare only between sites with like neighbours, and to about 0.03 electron. In our tests an imbalance of under 0.2 electron followed the gradient poorly. In a few test crystals an s electron was worth about +3.6 mm/s of shift, and a p electron −0.4."]}, "run_times": {"this_property": ["r²SCAN single point with electric field gradients (6 atoms, 3,888 k-points): 15 s on 16 vCPUs (Intel Xeon).", "r²SCAN single point with electric field gradients (6 atoms, 2,156 k-points): 35 s on 4 vCPUs (Intel Xeon).", "r²SCAN single point (6 atoms, 972 k-points): 25 s on 4 vCPUs (Intel Xeon).", "Together these used 8.0 vCPU-minutes."]}}